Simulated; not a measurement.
{"title": "H• breaking the Si–Si dimer bond of (*Si)₂(*SiH)SiH, on Si(100)-(2×1), with one H on each dimer atom (doped with As)", "sort": "a radical's attack on a dimer bond", "process": "chemical etching, by neutral molecules or atoms in a vacuum, with no ions, light or solvent", "equation": "(*Si)₂(*SiH)SiH + H(g) → (*Si)₂SiH₂ + *SiH", "notation": "A star marks an atom that is bound to the rest of the solid, a dot a dangling bond, and (g) one molecule or atom in the gas.", "surface": "Si(100)-(2×1), with one H on each dimer atom. As took the place of one Si atom below the surface, two bonds from the reacting atom. The cell is neutral.", "molecules": ["H, hydrogen atom"], "series": [{"series": "A radical breaks one of a surface atom's bonds (the etchant: H; the surface: Si(100)-(2×1), with one H on each dimer atom; the site: 1; the atom's end groups: H; the atom's bonds to the solid: 3; the atom that the radical attacks: the reacting one; the dopant: As; the kind of bond: one to the solid)", "what_changes": "the bond", "here": "to *SiH (a dimer bond)"}, {"series": "A radical breaks one of a surface atom's bonds (the etchant: H; the surface: Si(100)-(2×1), with one H on each dimer atom; the site: 1; the bond: to *SiH (a dimer bond); the atom's end groups: H; the atom's bonds to the solid: 3; the atom that the radical attacks: the reacting one)", "what_changes": "the dopant", "here": "As"}], "method": {"slab": "The slab was cut from the bulk crystal, with 7 atomic layers and an H-capped back. The lowest 2 layers and their H are held. For this record DFT relaxed all but the 32 held atoms of the slab's 80 (Si₅₅AsH₂₄), in a periodic cell of 10.87 by 10.87 Å at 90° (1.18 nm²) that is 25 Å high.", "dft": "Plane-wave PAW DFT, with a cutoff of 510 eV (around which the plane waves fade out), a 2×2 mesh of k-points shifted from Γ by 0.5 and 0.5 of a step, Gaussian smearing of 0.01 eV and a dipole correction. Each gas is one molecule in a box, at the same cutoff. Structures were converged on r²SCAN+rVV10's own forces, to 0.03 eV/Å unless a doubt says otherwise, by our optimiser, in which a learned potential only chooses the next point. Each energy is then a single point with a search for lower electronic states, magnetic ones included. The values in HSE06-D3(BJ), rev-vdW-DF2 and RPBE are such single points on r²SCAN+rVV10's structures, and not those methods' own minima or saddles. RPBE has no dispersion term, so can put a state that dispersion binds, as it does a large adsorbed molecule, far too high.", "search": "Paths were searched with the potential PET-MAD (PET-MAD-S 1.6, learned from r²SCAN without spin), with D3(BJ) added. From 1 choice of reacting atoms it relaxed 101 poses with the bonds half made, tried to climb from 10 of them to saddles, and drove the bonds from 26 other starts, and found 2 paths, repeats included. The lowest paths, if any, were then tried in DFT. A lower path, or another reaction altogether, may exist. Any barrier between the gas and the path's start wasn't searched for in DFT. Beside those counts, a second search from 29 new starts, with another learned potential, offered DFT one further path. Paths that begin after some other reaction were refused. That was so for 6 of the first search's tries, so another reaction may come first. The lowest product was also sought by a second search, from new starts. Products with no other broken bond were also sought from every side of the bond. DFT's best path from those searches began with the radical already bound, with its top at -1.48 eV from the reactants apart in r²SCAN+rVV10. In a further try DFT led the etchant to the bond along 5 open lines, which PET-MAD had helped to choose. On a line, one of the etchant's atoms was held near points 0.2 Å apart while the rest relaxed roughly, and was then let go. Saddles were sought freely from the humps of any line that ended as asked. Of 5 starts, 4 gave the step's new bonds with no other change, and 1 took the etchant to another atom or bond. The path that is given came from that try.", "zero_point_terms": "They are harmonic, from the vibrations of 9 atoms at and around the reacting bonds, with all the others held.", "warnings": "The optimiser's points go through the program's interface for dynamics, which can warn of a trajectory's energy whenever the search jumps to an unrelated structure. A real change of electronic state at a given structure shows against its single point, and is then listed as a doubt."}, "known_errors": ["For five abstractions of H from silanes and germane by H or Br atoms in the gas, whose measured activation energies are 0.03 to 0.22 eV, r²SCAN+rVV10 and HSE06-D3(BJ) gave no barrier, and CCSD(T) on r²SCAN+rVV10's paths was 67% too low, so all missed our mark. The highest step of one atom's removal didn't predict the measured activation energies of eight whole etches of Si and SiO₂, and missed our mark. Three of those, all by halogens or their atoms, had a stage for which no path to a stable product was found, and the other five were off by 0.8 eV on average (about 80%).", "In a random 44 steps with a whole barrier, a harder search from another seed moved that by a mean 0.04 eV (3%), and lowered no highest saddle by over 0.05 eV, but in two it found only a barrier 0.3 or 0.5 eV (5 or 48%) higher. Of eight with a partial or stray path, it lowered one by 1.05 eV (75% of those barriers' mean). Of 11 with no barrier, it gave a saddle in one. ", "Energies are electronic ones, extrapolated to no smearing, with no zero-point, thermal or entropy terms and no spin–orbit coupling. They hold for this slab and coverage, and the slab's size wasn't varied for this case.", "One dopant atom in so small a slab is very heavy doping (about 2% of its Si atoms), with no depletion layer. Where its carrier leaves the band for the reacting site, the k-mesh is coarse: in the DFT code a finer one lowered two such barriers on B-doped Si by 0.09 eV (6%)."], "doubts": ["Semilocal DFT spreads an unpaired electron too widely, which usually lowers a radical's barriers, and can remove them.", "This is the flat monohydride, whereas a wafer that was last cleaned in HF is rougher and richer in H."], "reacting_bonds": {"mechanism_searched": "The radical binds to the reacting Si atom, and the bond parts. An attack on the bond's other atom is another step.", "site_and_mechanism": "directly", "bonds_to_form": ["Si49–H81"], "bonds_to_break": ["Si49–Si52"]}, "outcome": "No barrier was found along this path. DFT followed it to the reacted state. It starts 0.06 eV below the reactants apart, with the gas's nearest atom 2.4 Å from one of the surface's. The etchant was led in along one line, and was let go 1.9 Å from the atom at which it was aimed. From any point to a later one the energy rose by no more than 0.01 eV. A free etchant may well be drawn to another atom first.", "values": [{"quantity": "barrier from the path's start to its end", "definition": "No saddle was found, in r²SCAN+rVV10. The other methods didn't test that.", "eV": {"r²SCAN+rVV10": 0.0}}, {"quantity": "reaction energy", "definition": "The energy of the path's end less that of the reactants apart. It's negative where the step releases energy. The product is the minimum in which this path ends, and may not be the lowest.", "eV": {"r²SCAN+rVV10": -1.84, "HSE06-D3(BJ)": -1.83, "rev-vdW-DF2": -2.02, "RPBE": -1.75}, "agreement": "The slab's 3 methods with dispersion agree on the sign, and span 0.19 eV, or 10% of r²SCAN+rVV10's value. RPBE, without dispersion, has the same sign as r²SCAN+rVV10.", "zero_point_term_to_add_eV": {"r²SCAN+rVV10": 0.17}}, {"quantity": "reaction energy to the lowest product found", "definition": "The same equation's energy, to the lowest product of a separate search over sites and conformers, which a learned potential proposed and DFT relaxed. No path to that product was calculated. This case's series take this value. Its route or site: directly. In it Si49 is bonded to H81, H73, Si48 and Si41; Si52 is bonded to H76, Si44 and Si43; H81 is bonded to Si49.", "eV": {"r²SCAN+rVV10": -1.91, "HSE06-D3(BJ)": -1.87, "rev-vdW-DF2": -2.11, "RPBE": -1.84}, "agreement": "The slab's 3 methods with dispersion agree on the sign, and span 0.24 eV, or 13% of r²SCAN+rVV10's value. RPBE, without dispersion, has the same sign as r²SCAN+rVV10."}], "states": {"about": "All of these are r²SCAN+rVV10's, unless a key names another method. An atom's number is its place in the cell, and a bonded neighbour is any atom within about 1.3 times the sum of the covalent radii, which at a saddle can be a mere contact. Energies count from the surface before the step, with any arriving gas far away. Stiff vibrations are the harmonic ones above 1300 cm⁻¹, of the atoms around the reacting bonds alone. Bader's charges are left out where their basins were doubtful, and on a slab with covalent bonds between like atoms, where their signs can mislead. Löwdin's are on another scale, and are too positive by the electrons that their orbitals miss, as their mean shows. Atoms' moments are Hirshfeld's. A slab's gap and edges are those of the whole thin slab at its k-points, surface states and underside included, so they aren't the material's own. Those points omit Γ, so they can overstate even the slab's gap, and serve only to compare states. The dipole is the whole cell's, and is positive where its positive end is on top.", "in_order": [{"state": "the surface before the step", "is": "a minimum", "lengths_Å": {"Si49–Si52": 2.39}, "stiff_vibrations_per_cm": [2152, 2159], "bonded_neighbours_Å": {"Si49": "H73 1.49, Si48 2.34, Si41 2.35, Si52 2.39", "Si52": "H76 1.49, Si43 2.34, Si44 2.35, Si49 2.39"}, "loewdin_charges_e": {"Si49": 0.14, "Si52": 0.14, "mean of all atoms": 0.04}, "gap_eV": {"r²SCAN+rVV10": 0.0, "HSE06-D3(BJ)": 0.0}, "dipole_e_Å": 0.02}, {"state": "the arriving gas", "is": "an atom of H", "bonded_neighbours_Å": {"H81": "none"}, "loewdin_charges_e": {"H81": 0.0, "mean of all atoms": 0.0}, "moments_muB": {"molecule": 1.0, "H81": 1.0}}, {"state": "the path's start", "is": "no minimum, but the outer end of the line along which the etchant was led", "energy_eV": -0.06, "lengths_Å": {"Si49–H81": 3.76, "Si49–Si52": 2.39}}, {"state": "the path's end", "is": "a minimum", "energy_eV": -1.84, "lengths_Å": {"Si49–H81": 1.5, "Si49–Si52": 3.57}, "stiff_vibrations_per_cm": [2033, 2096, 2237], "bonded_neighbours_Å": {"Si49": "H73 1.48, H81 1.50, Si48 2.35, Si41 2.35", "Si52": "H76 1.52, Si44 2.34, Si43 2.35", "H81": "Si49 1.50"}, "loewdin_charges_e": {"Si49": 0.29, "Si52": -0.19, "H81": -0.1, "mean of all atoms": 0.04}, "gap_eV": {"r²SCAN+rVV10": 1.08, "HSE06-D3(BJ)": 1.47}, "dipole_e_Å": -0.2}]}, "structures": {"about": "Positions in Å of the reacting groups and the atoms that hold them, with the vacuum along +z. The minima and saddles are r²SCAN+rVV10's. The slab is periodic in its plane, so two bonded atoms may be printed a cell apart.", "the path's start": "Si41 4.14 6.73 13.71; Si43 3.99 1.43 13.71; Si44 6.73 4.14 13.71; Si48 1.43 3.99 13.71; Si49 3.22 4.92 14.89; Si52 4.92 3.22 14.89; H73 2.87 5.35 16.28; H76 5.35 2.87 16.28; H81 1.33 6.54 17.70", "the path's end": "Si41 4.11 6.77 13.77; Si43 4.11 1.47 13.80; Si44 6.70 4.03 13.81; Si48 1.41 4.03 13.75; Si49 2.54 5.60 15.06; Si52 5.07 3.09 15.21; H73 2.98 5.20 16.42; H76 6.04 2.22 15.99; H81 1.51 6.69 15.25"}, "run_times": ["r²SCAN+rVV10 relaxation, with the learned potential PET-MAD choosing the steps, 7 runs (80 to 81 atoms): 86 to 832 s each on 16 vCPUs (AMD EPYC, Intel Xeon, Intel Xeon 6975P-C).", "r²SCAN+rVV10 single point, with a search for lower electronic states, 12 runs (80 to 81 atoms): 77 to 341 s each on 16 vCPUs (AMD EPYC, Intel Xeon).", "search for the step's paths with the learned potential PET-MAD and D3(BJ) (81 atoms): 2,283 s on 16 vCPUs (AMD EPYC).", "starts for a second search with the learned potential PET-MAD and D3(BJ) (81 atoms): 112 s on 8 vCPUs (AMD EPYC).", "searches for saddles and their ends with a learned potential, and not DFT (81 atoms): 57 s on one shared H100.", "single points on a second search's paths with the learned potential PET-MAD and D3(BJ) (81 atoms): 40 s on 4 vCPUs (AMD EPYC).", "r²SCAN+rVV10 relaxation of a molecule in the DFT code, with the learned potential PET-MAD choosing the steps (1 atoms): 36 s on 8 vCPUs (AMD EPYC).", "r²SCAN+rVV10 single point of a molecule in the DFT code, with a search for lower electronic states (1 atoms): 39 s on 8 vCPUs (AMD EPYC).", "r²SCAN+rVV10 search for saddles and their ends in the DFT code, with the learned potential PET-MAD choosing the steps (81 atoms): 1,864 s on 16 vCPUs (Intel Xeon).", "search for the lowest product with the learned potential PET-MAD and D3(BJ) (81 atoms): 245 s on 16 vCPUs (AMD EPYC).", "first guesses at the step's saddles with the learned potential PET-MAD and D3(BJ) (81 atoms): 140 s on 16 vCPUs (AMD EPYC).", "relaxations with a learned potential, and not DFT (81 atoms): 28 s on one shared H100.", "checks of the proposed structures with the learned potential PET-MAD and D3(BJ) (81 atoms): 11 s on 8 vCPUs (AMD EPYC).", "rev-vdW-DF2 single point, with a search for lower electronic states, 3 runs (80 to 81 atoms): 32 to 77 s each on 16 vCPUs (AMD EPYC, Intel Xeon).", "RPBE single point, with a search for lower electronic states, 3 runs (80 to 81 atoms): 53 to 105 s each on 16 vCPUs (AMD EPYC, Intel Xeon).", "HSE06-D3(BJ) single point, with a search for lower electronic states, 3 runs (80 to 81 atoms): 291 to 419 s each on 16 vCPUs (AMD EPYC 9755, Intel Xeon).", "ωB97M-V single point, with a search for lower electronic states (81 atoms): 832 s on 16 vCPUs (AMD EPYC).", "rev-vdW-DF2 single point of a molecule in the DFT code, with a search for lower electronic states (1 atoms): 11 s on 8 vCPUs (AMD EPYC).", "RPBE single point of a molecule in the DFT code, with a search for lower electronic states (1 atoms): 8 s on 8 vCPUs (AMD EPYC).", "HSE06-D3(BJ) single point of a molecule in the DFT code, with a search for lower electronic states (1 atoms): 8 s on 8 vCPUs (AMD EPYC).", "rev-vdW-DF2 single points on 3 structures in the DFT code, with a search for lower electronic states (81 atoms): 480 s on 16 vCPUs (Intel Xeon).", "RPBE single points on 3 structures in the DFT code, with a search for lower electronic states (81 atoms): 363 s on 16 vCPUs (Intel Xeon).", "HSE06-D3(BJ) single points on 3 structures in the DFT code, with a search for lower electronic states (81 atoms): 730 s on 16 vCPUs (AMD EPYC 9R45).", "r²SCAN+rVV10 force constants by finite differences in the DFT code, 5 runs (80 to 81 atoms): 269 to 643 s each on 16 vCPUs (AMD EPYC, Intel Xeon).", "r²SCAN+rVV10 force constants by finite differences in the DFT code (1 atoms): 29 s on 8 vCPUs (AMD EPYC).", "search for open lines to the bond with the learned potential PET-MAD and D3(BJ) (81 atoms): 204 s on 16 vCPUs (Intel Xeon).", "r²SCAN+rVV10 search for a direct attack in the DFT code, with the learned potential PET-MAD choosing the steps, 5 runs (81 atoms): 428 to 1,393 s each on 16 vCPUs (AMD EPYC, Intel Xeon).", "search for an intact product with the learned potential PET-MAD and D3(BJ) (81 atoms): 184 s on 16 vCPUs (Intel Xeon)."]}